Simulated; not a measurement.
{"formula": "Mn15CrO32", "space_group": "C2/m", "property": "electric field gradients and quadrupole couplings", "method": {"name": "r²SCAN+U (U = 1.7 eV on Mn and 1 eV on Cr)", "program": "dft", "known_error": "In our tests on 74 crystals, none a known magnet or with a U, 83 quadrupole couplings lay typically 10% from the measured ones, but small ones can be far off, and in four salts with nearly degenerate d orbitals Fe's Mössbauer splittings were mostly 1.6 to 3 times too large."}, "notes": ["The gradients are for atoms at rest. Vzz is the tensor's principal value of largest size. A coupling is the size of eQVzz/h, for the isotope's tabulated quadrupole moment Q (Stone, IAEA, INDC(NDS)-0833, 2021). A site's number counts its element's sites in the structure's order.", "The gradients are those of the magnetic state, whose order, uneven filling of the orbitals or slight distortion can give a site a gradient or an asymmetry that the structure's symmetry forbids. Where it makes a site's atoms differ, the largest is given. An NQR line leaves out the hyperfine field of that order, which would split it.", "The remaining notes are on the crystal's structure and ground state.", "In our tests on oxides, the gap in r²SCAN with a U missed measured ones by 0.5 eV on average, and was about as often too wide as too narrow.", "r²SCAN+U can choose the wrong magnetic order, or give one to a crystal that really has none."], "caution": "The crystal's structure or ground state is in some doubt; see the notes after the results.", "structure": {"cell": {"a": 11.427, "b": 11.419, "c": 9.89, "beta": 125.24}, "sites": [["Mn", "2a", 0, 0, 0], ["Mn", "4f", 0.25, 0.25, 0.5], ["Mn", "4h", 0, 0.2505, 0.5], ["Mn", "4i", 0.2494, 0, 1], ["Mn", "8j", 0.2498, 0.1249, 0.25], ["Mn", "8j", 0.2493, 0.1253, 0.7494], ["Cr", "2b", 0, 0.5, 0], ["O", "4i", 0.132, 0, 0.2355], ["O", "4i", 0.1463, 0, 0.7643], ["O", "4i", 0.3528, 0, 0.2353], ["O", "4i", 0.3658, 0, 0.7636], ["O", "8j", 0.1317, 0.1399, 0.5139], ["O", "8j", 0.1319, 0.1107, 0.0146], ["O", "8j", 0.132, 0.2506, 0.7353], ["O", "8j", 0.1325, 0.3608, 0.5145], ["O", "8j", 0.134, 0.3898, 0.0158], ["O", "8j", 0.1471, 0.2501, 0.2647]], "relaxed_in": "r²SCAN+U (U = 1.7 eV on Mn and 1 eV on Cr)", "starting_structure": "a calculated one from the Materials Project"}, "values": {"sites": {"Mn1": {"Vzz_1e21_V_per_m2": -2.68, "asymmetry": 0.07, "Vzz_axis": "at 49° to its shortest bond (to O)", "isotope": "55Mn", "quadrupole_coupling_size_MHz": 21.4, "highest_NQR_line_MHz": 6.41}, "Mn2": {"Vzz_1e21_V_per_m2": -2.71, "asymmetry": 0.03, "Vzz_axis": "at 49° to its shortest bond (to O)", "isotope": "55Mn", "quadrupole_coupling_size_MHz": 21.7, "highest_NQR_line_MHz": 6.49}, "Mn3": {"Vzz_1e21_V_per_m2": -2.69, "asymmetry": 0.04, "Vzz_axis": "at 49° to its shortest bond (to O)", "isotope": "55Mn", "quadrupole_coupling_size_MHz": 21.5, "highest_NQR_line_MHz": 6.44}, "Mn4": {"Vzz_1e21_V_per_m2": -2.53, "asymmetry": 0.12, "Vzz_axis": "at 49° to its shortest bond (to O)", "isotope": "55Mn", "quadrupole_coupling_size_MHz": 20.2, "highest_NQR_line_MHz": 6.05}, "Mn5": {"Vzz_1e21_V_per_m2": -2.7, "asymmetry": 0.01, "Vzz_axis": "at 49° to its shortest bond (to O)", "isotope": "55Mn", "quadrupole_coupling_size_MHz": 21.6, "highest_NQR_line_MHz": 6.47}, "Mn6": {"Vzz_1e21_V_per_m2": -2.55, "asymmetry": 0.1, "Vzz_axis": "at 49° to its shortest bond (to O)", "isotope": "55Mn", "quadrupole_coupling_size_MHz": 20.3, "highest_NQR_line_MHz": 6.08}, "Cr": {"Vzz_1e21_V_per_m2": 6.9, "asymmetry": 0.01, "isotope": "53Cr", "quadrupole_coupling_size_MHz": 25.0, "highest_NQR_line_MHz": 12.5}, "O1": {"Vzz_1e21_V_per_m2": -3.83, "asymmetry": 0.0, "isotope": "17O", "quadrupole_coupling_size_MHz": 2.37, "highest_NQR_line_MHz": 0.712}, "O2": {"Vzz_1e21_V_per_m2": -3.82, "asymmetry": 0.0, "isotope": "17O", "quadrupole_coupling_size_MHz": 2.37, "highest_NQR_line_MHz": 0.71}, "O3": {"Vzz_1e21_V_per_m2": -3.79, "asymmetry": 0.02, "isotope": "17O", "quadrupole_coupling_size_MHz": 2.34, "highest_NQR_line_MHz": 0.703}, "O4": {"Vzz_1e21_V_per_m2": -3.93, "asymmetry": 0.27, "isotope": "17O", "quadrupole_coupling_size_MHz": 2.44, "highest_NQR_line_MHz": 0.721}, "O5": {"Vzz_1e21_V_per_m2": -3.84, "asymmetry": 0.02, "isotope": "17O", "quadrupole_coupling_size_MHz": 2.38, "highest_NQR_line_MHz": 0.714}, "O6": {"Vzz_1e21_V_per_m2": -3.82, "asymmetry": 0.02, "isotope": "17O", "quadrupole_coupling_size_MHz": 2.37, "highest_NQR_line_MHz": 0.71}, "O7": {"Vzz_1e21_V_per_m2": -3.83, "asymmetry": 0.01, "isotope": "17O", "quadrupole_coupling_size_MHz": 2.37, "highest_NQR_line_MHz": 0.711}, "O8": {"Vzz_1e21_V_per_m2": -3.83, "asymmetry": 0.01, "isotope": "17O", "quadrupole_coupling_size_MHz": 2.37, "highest_NQR_line_MHz": 0.711}, "O9": {"Vzz_1e21_V_per_m2": -3.93, "asymmetry": 0.26, "isotope": "17O", "quadrupole_coupling_size_MHz": 2.43, "highest_NQR_line_MHz": 0.72}, "O10": {"Vzz_1e21_V_per_m2": -3.79, "asymmetry": 0.02, "isotope": "17O", "quadrupole_coupling_size_MHz": 2.35, "highest_NQR_line_MHz": 0.705}}}, "ground_state": {"method": "r²SCAN+U", "program": "dft", "energy_above_hull_meV_per_atom": 80, "magnetic_order": "ferromagnetic"}, "notes_on_the_results": {"notes": ["By Löwdin's projections, Mn2's d orbitals hold 4.97 electrons, and dxy + dx²−y² − (dxz + dyz)/2 − dz² is −0.01, with z along the axis of Vzz; Mn3's d orbitals hold 4.97 electrons, and dxy + dx²−y² − (dxz + dyz)/2 − dz² is −0.01, with z along the axis of Vzz; Mn5's d orbitals hold 4.97 electrons, and dxy + dx²−y² − (dxz + dyz)/2 − dz² is −0.01, with z along the axis of Vzz. These counts move charge from anions to cations, so they compare only between sites with like neighbours, and to about 0.03 electron. A positive imbalance makes Vzz more positive, but uneven p orbitals, which aren't counted, often outweigh it.", "The remaining notes are on the crystal's structure and ground state.", "The gap depends on the magnetic order: on the k-points of the final runs in r²SCAN+U, an order with opposed spins at +2.2 meV per Mn or Cr atom has a gap about 0.3 eV wider than the given order's.", "The electrons with a U may settle in several states, and this is the lowest that a search found in this cell."]}, "run_times": {"this_property": ["r²SCAN+U single point with electric field gradients (48 atoms, 80 k-points, spin-polarised): 3.3 min on 16 vCPUs (Intel Xeon).", "r²SCAN+U single point (48 atoms, 80 k-points, spin-polarised): 3.5 min on 16 vCPUs (Intel Xeon).", "Together these used 1.8 vCPU-hours."]}}